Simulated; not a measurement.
{"formula": "YCrIn5", "space_group": "P4/mmm", "property": "relaxed structure and formation energy", "method": {"name": "r²SCAN", "program": "dft", "known_error": "On magnetic metals in our tests, it missed measured formation enthalpies by 0.08 eV per atom and volumes by 2% on average. Its competing phases and elements may have used any of our builds. Put on one zero, their energies agreed within 0.13 meV per atom in nine of ten, but about one magnetic run in fifty ended in another state."}, "notes": ["A learned potential took the relaxation's first steps, and DFT finished it. No distortion of lower symmetry was looked for, except any that an order of spins or orbitals brings, so the crystal may be unstable against one.", "The hull is built from a list of measured and predicted phases of these elements, in the same method. Most of those were relaxed by a learned potential and then loosely by DFT, which in a few left the potential's cell as it was.", "In our tests the cohesive energies of 22 transition metals missed by 0.4 eV per atom on average, and a compound carries its elements' errors in proportion.", "The states at the Fermi level are averaged over about 0.1 eV.", "A label such as In1 counts that element's sites, in the structure's order.", "Our list of phases has no other structure of this formula, so none was compared.", "r²SCAN puts the magnetic metals Cr, Fe and Co too low in energy beside many of their compounds, so one that has been made can seem unstable, most of all where that element is among its competing phases. In our tests, the formation energies of CoSb, Co₂P, Zr₂Co, HfCo₂, FeGe, FeSi and Cr₃Si lay about 0.1 to 0.2 eV per atom above measured ones, but those of Pt's alloys with Cr or Fe (CrPt₃, FePt, FePt₃ and Fe₃Pt) lay about as far below.", "r²SCAN can give a metal moments that are too large, or that the real one lacks, and can choose the wrong order."], "values": {"formation_energy_eV_per_atom": -0.292, "energy_above_hull_meV_per_atom": 15, "cohesive_energy_eV_per_atom": 3.09, "band_gap_eV": 0.0, "states_at_fermi_level_per_eV_per_atom": 0.37, "unenhanced_sommerfeld_coefficient_mJ_per_K2_per_mol_of_atoms": 0.87, "density_g_per_cm3": 7.1, "volume_Å3_per_atom": 23.9, "magnetic_order": "ferromagnetic", "kind_of_order_is_decided_in_this_method": true, "net_moment_μB_per_formula_unit": 3.52, "dimensions_of_bonding": 3, "is_polar": false, "nearest_neighbours_Å": {"Cr–In": 2.81, "In–In": 3.08, "Y–In": 3.25}, "neighbours": {"Y": "12 In (8 at 3.25 and 4 at 3.33 Å)", "Cr": "8 In at 2.81 Å [cube]", "In1": "8 In at 3.25 Å and 4 Y at 3.33 Å [cuboctahedron]", "In2": "2 Cr at 2.81 Å, 7 In (1 at 3.08, 2 at 3.25 and 4 at 3.33 Å) and 2 Y at 3.25 Å"}, "shortest_distances_of_other_pairs_Å": {"Y–Cr": 3.78}, "lowest_mixture_of_other_formulas": [{"formula": "YIn3", "space_group": "Pm-3m", "share_of_atoms": 0.571, "formation_energy_eV_per_atom": -0.528, "structure_is_from": "the Materials Project"}, {"formula": "In", "space_group": "Cmce", "share_of_atoms": 0.286, "formation_energy_eV_per_atom": -0.019, "lies_below_the_elements_reference": true, "structure_is_by_analogy": true}, {"formula": "Cr", "share_of_atoms": 0.143}], "energy_above_that_mixture_meV_per_atom": 15}, "structure": {"cell": {"a": 4.706, "c": 7.555}, "sites": [["Y", "1a", 0, 0, 0], ["Cr", "1b", 0, 0, 0.5], ["In", "1c", 0.5, 0.5, 0], ["In", "4i", 0, 0.5, 0.296]], "relaxed_in": "r²SCAN", "before_relaxation": {"source": "a calculated one from the Alexandria database", "space_group": "P4/mmm", "cell": {"a": 4.71, "c": 7.587}, "sites": [["Y", "1a", 0, 0, 0], ["Cr", "1b", 0, 0, 0.5], ["In", "1c", 0.5, 0.5, 0], ["In", "4i", 0, 0.5, 0.2973]]}}, "notes_on_the_results": {"notes": ["The formation energy is relative to hcp Y (ferromagnetic in r²SCAN, unlike the real metal; the moments lower that metal by about 40 meV per Y atom), antiferromagnetic bcc Cr and tetragonal In."]}, "run_times": {"relaxation_and_ground_state": ["The learned potential PET-OMat, first guess at the structure, which DFT may not use (7 atoms): 9 s on 4 vCPUs (AMD EPYC).", "r²SCAN single point, 9 runs (spin-polarised): from 12 s (7 atoms, 75 k-points) to 41 s (7 atoms, 512 k-points) on 4 vCPUs (Intel Xeon), summing to 3.6 min.", "r²SCAN single point, 4 runs (spin-polarised): from 16 s (14 atoms, 144 k-points, light settings) to 34 s (14 atoms, 256 k-points) on 16 vCPUs, summing to 1.8 min.", "r²SCAN relaxation, 2 runs (spin-polarised, 5 steps): 12 s (7 atoms, 216 k-points) and 24 s (14 atoms, 128 k-points) on 16 vCPUs (Intel Xeon).", "r²SCAN relaxation (14 atoms, 128 k-points, spin-polarised, 5 steps): 7.0 min on 16 vCPUs (Intel Xeon).", "r²SCAN single point, 2 runs (14 atoms, 256 k-points, spin-polarised): 44 s to 2.1 min each on 16 vCPUs.", "r²SCAN single point with band energies (7 atoms, 512 k-points, bands at 144 k-points, spin-polarised): 19 s on 16 vCPUs (Intel Xeon).", "Together these used 3.6 vCPU-hours."]}}